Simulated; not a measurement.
{"formula": "Cu2Pt3O8", "space_group": "C2/m", "property": "magnetic ground state among collinear orders", "method": {"name": "r²SCAN+U (U = 3 eV on Cu)", "program": "dft", "known_error": "It can choose the wrong order, or give one to a crystal that really has none, and on three antiferromagnets of divalent Cu in our tests, r²SCAN with a U made the strongest coupling 1.3 to 1.9 times the measured one. Its competing phases and elements may have used any of our builds. Put on one zero, their energies agreed within 0.13 meV per atom in nine of ten, but about one magnetic run in fifty ended in another state."}, "notes": ["The moments are spins alone, and a site's is that within a sphere whose radius is about 0.4 of its atom's shortest bond.", "The values with spin–orbit coupling rest on a further run, with no atom moved and the spins started along c. All the others leave it out.", "In our tests on ten oxides and oxychlorides of divalent Cu, the gap in r²SCAN with a U missed measured ones by 0.4 eV on average, and was from 1.0 too narrow to 0.4 too wide.", "Where Cu is beyond divalent, the gap and the moments can be false: r²SCAN with a U gave both to LaCuO₃, whose films are paramagnetic metals (Wang et al., arXiv:2504.07369, 2025)."], "caution": "Some of these results are doubtful; see the notes after them.", "values": {"magnetic_order": "antiferromagnetic", "kind_of_order_is_decided_in_this_method": true, "net_moment_μB_per_formula_unit": 0.0, "site_moments_μB": {"Cu": [0.68, -0.68]}, "with_spin_orbit": {"sizes_of_spin_moments_μB": {"Cu": 0.67}}, "without_it_on_the_same_k_points": {"sizes_of_spin_moments_μB": {"Cu": 0.68}}, "list_of_orders": [{"order": "the ground state's order (spins opposed in all of the Cu–Cu pairs at 3.19 Å, all at 3.87 Å and none at 5.33 Å)", "energy_meV_per_magnetic_atom": -25}, {"order": "spins opposed in all of the Cu–Cu pairs at 3.19 Å, none at 3.87 Å and all at 5.33 Å", "energy_meV_per_magnetic_atom": -23}, {"order": "spins opposed in all of the Cu–Cu pairs at 3.19 Å, none at 3.87 Å and none at 5.33 Å", "energy_meV_per_magnetic_atom": -19.3}, {"order": "spins opposed in half of the Cu–Cu pairs at 3.19 Å, all at 3.87 Å and none at 5.33 Å", "energy_meV_per_magnetic_atom": -13.9}, {"order": "parallel spins", "energy_meV_per_magnetic_atom": 0}]}, "structure": {"cell": {"a": 9.49, "b": 5.966, "c": 5.328, "beta": 101.09}, "sites": [["Cu", "4i", 0.2921, 0, 0.9396], ["Pt", "2a", 0, 0, 0], ["Pt", "4h", 0, 0.2525, 0.5], ["O", "4i", 0.1067, 0, 0.3627], ["O", "4i", 0.3937, 0, 0.6272], ["O", "8j", 0.1239, 0.2289, 0.8563]], "relaxed_in": "r²SCAN+U (U = 3 eV on Cu)", "starting_structure": "a calculated one from the Alexandria database"}, "ground_state": {"method": "r²SCAN+U", "program": "dft", "energy_above_hull_meV_per_atom": 79}, "notes_on_the_results": {"notes": ["By their coarse meshes of k-points, the list's energies can be several meV off.", "Spins are opposed in all of the Cu–Cu pairs at 3.19 Å and in all at 3.87 Å. The spins form alternating (110) layers, 2.1 to 2.9 Å apart.", "This is the lowest state found from 13 collinear starts. The list's distances and energies, per Cu, are from rougher runs with fewer k-points, on the structure relaxed from parallel spins. With the two compared states relaxed and with the full k-points, this state lies 26 meV per Cu below parallel spins. The list leaves out further states, from −8.1 up.", "The electrons with a U may settle in several states, and this is the lowest that a search found in this cell."]}}